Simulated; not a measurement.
{"formula": "CrSb3(PO4)6", "space_group": "R3", "property": "electric field gradients and quadrupole couplings", "method": {"name": "r²SCAN+U (U = 1 eV on Cr)", "program": "dft", "known_error": "In our tests on 74 crystals, none a known magnet or with a U, 83 quadrupole couplings lay typically 10% from the measured ones, but small ones can be far off, and in four salts with nearly degenerate d orbitals Fe's Mössbauer splittings were mostly 1.6 to 3 times too large."}, "notes": ["The gradients are for atoms at rest. Vzz is the tensor's principal value of largest size. A coupling is the size of eQVzz/h, for the isotope's tabulated quadrupole moment Q (Stone, IAEA, INDC(NDS)-0833, 2021). A site's number counts its element's sites in the structure's order.", "Spin–orbit coupling is left out, which can move the gradients at and beside Sb. In our tests it moved some heavy elements' by next to nothing, and Bi's in Bi₂Se₃ by over half.", "The gradients are those of the magnetic state, whose order, uneven filling of the orbitals or slight distortion can give a site a gradient or an asymmetry that the structure's symmetry forbids. Where it makes a site's atoms differ, the largest is given. An NQR line leaves out the hyperfine field of that order, which would split it.", "The remaining notes are on the crystal's structure and ground state.", "In our tests on oxides, the gap in r²SCAN with a U missed measured ones by 0.5 eV on average, and was about as often too wide as too narrow.", "r²SCAN+U can choose the wrong magnetic order, or give one to a crystal that really has none."], "caution": "The crystal's structure or ground state is in some doubt; see the notes after the results.", "structure": {"cell": {"a": 8.295, "c": 22.231}, "sites": [["Cr", "3a", 0, 0, -0.0003], ["Sb", "3a", 0, 0, 0.2088], ["Sb", "3a", 0, 0, 0.4943], ["Sb", "3a", 0, 0, 0.7029], ["P", "9b", 0.0016, 0.7127, 0.6028], ["P", "9b", 0.0033, 0.2853, 0.0994], ["O", "9b", -0.0011, 0.8029, 0.5422], ["O", "9b", 0.0322, 0.2019, 0.4416], ["O", "9b", 0.0819, 0.22, 0.7537], ["O", "9b", 0.0819, 0.2197, 0.0511], ["O", "9b", 0.1434, 0.4611, 0.8275], ["O", "9b", 0.1638, 0.6938, 0.9297], ["O", "9b", 0.1938, 0.7527, 0.6166], ["O", "9b", 0.1978, 0.7527, 0.3187]], "relaxed_in": "r²SCAN+U (U = 1 eV on Cr)", "starting_structure": "a calculated one from the Alexandria database"}, "values": {"sites": {"Cr": {"Vzz_1e21_V_per_m2": -0.015, "asymmetry": 0.0, "isotope": "53Cr", "quadrupole_coupling_size_MHz": 0.055, "highest_NQR_line_MHz": 0.028}, "Sb1": {"Vzz_1e21_V_per_m2": -1.18, "asymmetry": 0.0, "Vzz_axis": "along c", "isotope": "121Sb", "quadrupole_coupling_size_MHz": 15.5, "highest_NQR_line_MHz": 4.64}, "Sb2": {"Vzz_1e21_V_per_m2": -0.57, "asymmetry": 0.0, "Vzz_axis": "along c", "isotope": "121Sb", "quadrupole_coupling_size_MHz": 7.55, "highest_NQR_line_MHz": 2.26}, "Sb3": {"Vzz_1e21_V_per_m2": 0.186, "asymmetry": 0.0, "Vzz_axis": "along c", "isotope": "121Sb", "quadrupole_coupling_size_MHz": 2.44, "highest_NQR_line_MHz": 0.732}, "P1": {"Vzz_1e21_V_per_m2": -3.77, "asymmetry": 0.5}, "P2": {"Vzz_1e21_V_per_m2": -3.43, "asymmetry": 0.22}, "O1": {"Vzz_1e21_V_per_m2": 14.2, "asymmetry": 0.23, "isotope": "17O", "quadrupole_coupling_size_MHz": 8.76, "highest_NQR_line_MHz": 2.6}, "O2": {"Vzz_1e21_V_per_m2": 13.4, "asymmetry": 0.48, "isotope": "17O", "quadrupole_coupling_size_MHz": 8.29, "highest_NQR_line_MHz": 2.39}, "O3": {"Vzz_1e21_V_per_m2": 13.9, "asymmetry": 0.32, "isotope": "17O", "quadrupole_coupling_size_MHz": 8.6, "highest_NQR_line_MHz": 2.53}, "O4": {"Vzz_1e21_V_per_m2": 9.84, "asymmetry": 0.2, "isotope": "17O", "quadrupole_coupling_size_MHz": 6.09, "highest_NQR_line_MHz": 1.81}, "O5": {"Vzz_1e21_V_per_m2": 14.0, "asymmetry": 0.17, "isotope": "17O", "quadrupole_coupling_size_MHz": 8.67, "highest_NQR_line_MHz": 2.59}, "O6": {"Vzz_1e21_V_per_m2": 13.3, "asymmetry": 0.44, "isotope": "17O", "quadrupole_coupling_size_MHz": 8.26, "highest_NQR_line_MHz": 2.39}, "O7": {"Vzz_1e21_V_per_m2": 10.1, "asymmetry": 0.21, "isotope": "17O", "quadrupole_coupling_size_MHz": 6.24, "highest_NQR_line_MHz": 1.86}, "O8": {"Vzz_1e21_V_per_m2": 12.7, "asymmetry": 0.38, "isotope": "17O", "quadrupole_coupling_size_MHz": 7.86, "highest_NQR_line_MHz": 2.3}}}, "ground_state": {"method": "r²SCAN+U", "program": "dft", "energy_above_hull_meV_per_atom": 0, "magnetic_order": "ferromagnetic", "kind_of_order_is_decided_in_this_method": false}, "notes_on_the_results": {"notes": ["By Löwdin's projections, Sb1's p orbital along the axis of Vzz holds 0.55 electrons, and the two across it 0.55 each on average; Sb2's p orbital along the axis of Vzz holds 0.55 electrons, and the two across it 0.55 each on average; Sb3's p orbital along the axis of Vzz holds 0.55 electrons, and the two across it 0.55 each on average. These counts move charge from anions to cations, so they compare only between sites with like neighbours, and to about 0.03 electron. In our tests an imbalance of under 0.2 electron followed the gradient poorly.", "The remaining notes are on the crystal's structure and ground state.", "The magnetic order is undecided, since the lowest states are too close to rank with confidence. The spins lie 8.3 Å or more apart and hardly couple, so they would be paramagnetic at all but the lowest temperatures."]}, "run_times": {"this_property": ["r²SCAN+U single point with electric field gradients (34 atoms, 128 k-points, spin-polarised): 68 s on 16 vCPUs (AMD EPYC).", "r²SCAN+U single point (34 atoms, 128 k-points, spin-polarised): 72 s on 16 vCPUs (AMD EPYC).", "Together these used 37 vCPU-minutes."]}}